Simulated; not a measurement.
{"formula": "YInO3", "space_group": "Pnma", "property": "Seebeck coefficient against doping and temperature", "of": {"carriers": "electrons"}, "method": {"name": "Boltzmann equation at a constant relaxation time, on r²SCAN's bands with spin–orbit coupling", "program": "The DFT code and BoltzTraP2 26.3.1", "known_error": "In our only tests with gaps over 1 eV in r²SCAN, on three oxides and TiCoSb, whose gaps reach 2.2 eV, it fell short of all 14 measured coefficients, typically by a third. Our checks add no k-points between the lines that a note describes, so a value can occasionally be off by several times what they show, above all where many bands cross near an edge, as in a supercell."}, "notes": ["Each mass is that of one parabolic band with as many electrons and the same conductivity or Seebeck coefficient.", "The values without an axis are for grains of all orientations side by side.", "While one sign of carrier conducts, the coefficient depends on how the relaxation time changes with energy, and not on its length. The second set of values has scattering in proportion to the density of states, which in doped crystals missed measurements by more, nearly always falling short, and sometimes had the wrong sign.", "The highest power factor is sought among the dopings of 10¹⁷ to 10²¹ per cm³ that give the coefficient the carriers' own sign, and leave the Fermi level within 0.5 eV of the gap.", "Doping only moves the Fermi level in the static crystal's bands, which is crude at 10²¹ per cm³. Phonon drag and polarons are left out, and whether the crystal can be so doped or so heated isn't calculated.", "The remaining notes are on the crystal's structure and ground state.", "The gap in r²SCAN is typically 20 to 30% too narrow, by our tests."], "caution": "The crystal's structure or ground state is in some doubt; see the notes after the results.", "structure": {"cell": {"a": 5.808, "b": 8.118, "c": 5.484}, "sites": [["Y", "4c", 0.0649, 0.25, 0.477], ["In", "4a", 0, 0, 0], ["O", "4c", 0.4309, 0.25, 0.6431], ["O", "8d", 0.1914, 0.5745, 0.6873]], "relaxed_in": "r²SCAN", "starting_structure": "a calculated one from the Materials Cloud three-dimensional crystals database, as copied in the data set Massive Atomic Diversity"}, "values": {"net_doping_per_cm3": [1e+18, 1e+19, 1e+20, 1e+21], "seebeck_coefficient_microvolt_per_K": {"300 K": [-374, -186, -55, null], "600 K": [-464, -270, -104, null], "900 K": [-518, -322, -143, null]}, "seebeck_coefficient_with_scattering_by_density_of_states_microvolt_per_K": {"300 K": [-328, -146, -34, null], "600 K": [-416, -223, -69, null], "900 K": [-467, -272, -100, null]}, "seebeck_coefficient_by_axis_microvolt_per_K": {"a": {"300 K": [-373, -186, -56, null], "600 K": [-464, -270, -104, null], "900 K": [-518, -322, -144, null]}, "b": {"300 K": [-373, -186, null, null], "600 K": [-463, -269, -103, null], "900 K": [-517, -321, -142, null]}, "c": {"300 K": [null, -186, -55, null], "600 K": [-464, -270, -104, null], "900 K": [-518, -322, -144, null]}}, "conductivity_over_relaxation_time_1e18_per_ohm_m_s": {"300 K": [0.07, 0.7, 6.6, null], "600 K": [0.068, 0.68, 6.4, null], "900 K": [0.066, 0.66, 6.3, null]}, "conductivity_over_relaxation_time_by_axis_1e18_per_ohm_m_s": {"a": {"300 K": [0.074, 0.73, 6.9, null], "600 K": [0.071, 0.71, 6.8, null], "900 K": [0.069, 0.69, 6.6, null]}, "b": {"300 K": [0.067, 0.66, 6.2, null], "600 K": [0.065, 0.64, 6.1, null], "900 K": [0.062, 0.62, 5.9, null]}, "c": {"300 K": [null, 0.7, 6.6, null], "600 K": [0.068, 0.68, 6.5, null], "900 K": [0.066, 0.66, 6.3, null]}}, "fermi_level_above_the_conduction_band_bottom_eV": {"300 K": [-0.05, 0.03, 0.19, null], "600 K": [-0.15, -0.02, 0.18, null], "900 K": [-0.27, -0.09, 0.16, null]}, "conductivity_mass_in_electron_masses": {"300 K": [0.4, 0.4, 0.43, null], "600 K": [0.41, 0.42, 0.44, null], "900 K": [0.43, 0.43, 0.45, null]}, "seebeck_mass_in_electron_masses": {"300 K": [0.39, 0.39, 0.4, null], "600 K": [0.4, 0.4, 0.41, null], "900 K": [0.4, 0.4, 0.41, null]}, "highest_power_factor_over_relaxation_time_1e10_W_per_m_K2_s": {"300 K": 2.6, "600 K": 7.2, "900 K": 13}, "doping_at_that_power_factor_per_cm3": {"300 K": 2e+19, "600 K": 6e+19, "900 K": 1e+20}, "seebeck_coefficient_at_that_power_factor_microvolt_per_K": {"300 K": -130, "600 K": -132, "900 K": -136}, "gap_of_these_bands_eV": 3.43}, "ground_state": {"method": "r²SCAN", "program": "dft", "energy_above_hull_meV_per_atom": 44, "magnetic_order": "none"}, "notes_on_the_results": {"notes": ["The bands have a gap of 3.43 eV, against a gap of 3.43 eV without spin–orbit coupling.", "Within 0.3 eV of their bottom, the conduction bands have minima at Γ (one valley).", "The sums count the calculated bands' states within 1.2 eV of the band edges, with BoltzTraP2's limit on the Fermi function's argument (fd._FD_XMAX) set to 60. For the second set, our script finds the mean squared velocity at each energy in bins of 0.005 meV, on up to eight randomly shifted k-meshes.", "BoltzTraP2 interpolated the bands from 344 k-points that symmetry leaves distinct, and misses further points near the edges by about 1 meV. The crystal's lattice planes lie up to 8.1 Å apart, so each k-point near a band edge was put on a line of 12 across the zone, at right angles to those planes. As a check, the sums were repeated with lines of half as many, and with a Fourier series that is smoother from one line to the next, each time with other random shifts. That changes the given tables of Seebeck coefficients and conductivities by 5% or less, with a coefficient's size taken as at least 86 μV/K and at most 500. Any that it changes by over 5%, or doesn't give, is null, as is an axis's coefficient wherever its conductivity is. So is any mass or power factor that rests on one, or itself changes by over 10%, or whose best doping isn't settled.", "A Seebeck coefficient is also null where the Fermi level would lie over 0.5 eV beyond the gap, which wasn't calculated.", "The remaining notes are on the crystal's structure and ground state.", "Another structure of this formula, a measured one (COD 4031663) in space group P6_3cm, lies 40 meV per atom below the crystal."]}, "run_times": {"this_property": ["r²SCAN+SOC single point with band energies, 5 runs (20 atoms, 36 k-points): from 16 s (bands at 36 k-points) to 1.7 min (bands at 123 k-points) on 16 vCPUs, summing to 4.2 min.", "BoltzTraP2, band interpolation and Boltzmann transport, 3 runs (20 atoms, 16 bands): from 21 s to 26 s (both of those: 344 irreducible k-points) on 4 vCPUs (Intel Xeon), summing to 69 s.", "BoltzTraP2, band interpolation and search for valleys (20 atoms, 16 bands, 103 irreducible k-points): 3 s on 4 vCPUs (AMD EPYC).", "Together these used 72 vCPU-minutes."]}}